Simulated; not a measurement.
{"formula": "FrMgPO4·6H2O", "space_group": "F-43m", "property": "relaxed structure and formation energy", "method": {"name": "r²SCAN", "program": "dft", "known_error": "On oxides and halides in our tests, it missed measured formation enthalpies by 0.07 eV per atom and volumes by 1% on average."}, "notes": ["A learned potential took the relaxation's first steps, and DFT finished it. No distortion of lower symmetry was looked for, except any that an order of spins or orbitals brings, so the crystal may be unstable against one.", "The values with spin–orbit coupling rest on a further run, with no atom moved. All the others leave it out.", "The hull is built from a list of measured and predicted phases of these elements, in the same method. Most of those were relaxed by a learned potential and then loosely by DFT, which in a few left the potential's cell as it was.", "The formation energy leaves out zero-point energy, which matters with so much hydrogen.", "A label such as O1 counts that element's sites, in the structure's order.", "Nearly all the compounds of Fr from which the hull is built are copies of like elements' compounds, so a missing competing phase is likelier than usual.", "Francium has no stable isotope, so this crystal is radioactive.", "The gap in r²SCAN is typically 20 to 30% too narrow, by our tests."], "structure": {"cell": {"a": 10.033}, "sites": [["Fr", "4a", 0, 0, 0], ["Mg", "4c", 0.25, 0.25, 0.25], ["H", "48h", 0.1923, 0.1923, 0.5114], ["P", "4b", 0.5, 0.5, 0.5], ["O", "16e", 0.589, 0.589, 0.589], ["O", "24g", 0.0441, 0.25, 0.25]], "relaxed_in": "r²SCAN", "before_relaxation": {"source": "a guess, made by putting other elements into another crystal's structure, with its cell estimated from like compounds, by learned potentials and a fit to DFT's volumes", "space_group": "F-43m", "cell": {"a": 10.045}, "sites": [["Fr", "4a", 0, 0, 0], ["Mg", "4c", 0.25, 0.25, 0.25], ["H", "48h", 0.1921, 0.1921, 0.5115], ["P", "4b", 0.5, 0.5, 0.5], ["O", "16e", 0.5891, 0.5891, 0.5891], ["O", "24g", 0.0439, 0.25, 0.25]]}}, "values": {"formation_energy_eV_per_atom": -1.529, "energy_above_hull_meV_per_atom": 0, "band_gap_eV": 5.2, "gap_is_direct": false, "least_direct_gap_eV": 5.22, "density_g_per_cm3": 2.96, "volume_Å3_per_atom": 10.1, "magnetic_order": "none", "formation_energy_with_spin_orbit_eV_per_atom": -1.529, "band_gap_with_spin_orbit_eV": 5.2, "least_direct_gap_with_spin_orbit_eV": 5.22, "dimensions_of_bonding": 3, "is_polar": false, "nearest_neighbours_Å": {"H–O": 0.99, "P–O": 1.55, "Mg–O": 2.07, "Fr–O": 3.57}, "neighbours": {"Fr": "12 O at 3.57 Å [distorted FrO₁₂ cuboctahedron]", "Mg": "6 O at 2.07 Å [MgO₆ octahedron]", "H": "1 O at 0.99 Å, facing 1 O at 1.66 Å (O–H···O 174°)", "P": "4 O at 1.55 Å", "O1": "1 P at 1.55 Å", "O2": "2 H at 0.99 Å (112° apart), 1 Mg at 2.07 Å and 2 Fr at 3.57 Å"}, "lowest_mixture_of_other_formulas": [{"formula": "H2O", "space_group": "Cmc2_1", "share_of_atoms": 0.72, "formation_energy_eV_per_atom": -1.045, "structure_is_from": "the Materials Project"}, {"formula": "FrMgPO4", "space_group": "Pnma", "share_of_atoms": 0.28, "formation_energy_eV_per_atom": -2.708, "structure_is_by_analogy": true}], "energy_above_that_mixture_meV_per_atom": -18}, "notes_on_the_results": {"notes": ["The formation energy is relative to bcc Fr (a calculated form, as the solid has never been made), hcp Mg, H₂ molecules, black P (measured enthalpies usually start from red P or else from white P, which lies higher) and O₂ molecules.", "Another structure of this formula, one built by analogy with a form of CsMgH₁₂PO₁₀, in space group P6_3mc, lies 2 meV per atom below the crystal, which counts as a tie, and its volume is about 3% smaller.", "The relaxed crystal is itself among the listed phases, one built by analogy with a form of CsMgH₁₂PO₁₀.", "No moments survive from a start with parallel spins.", "The band gap is indirect, from L to Γ. The least direct gap lies at Γ."]}, "run_times": {"relaxation_and_ground_state": ["The learned potential PET-MAD, first guess at the structure, which DFT may not use (25 atoms): 13 s on 4 vCPUs (AMD EPYC).", "r²SCAN single point, 2 runs (25 atoms): 4 s (3×3×3 k-mesh) and 37 s (4×4×4 k-mesh, spin-polarised) on 4 vCPUs.", "r²SCAN relaxation (25 atoms, 4×4×4 k-mesh, 6 steps): 60 s on 4 vCPUs (Intel Xeon).", "r²SCAN relaxation (25 atoms, 6×6×6 k-mesh, 2 steps): 12 s on 16 vCPUs (Intel Xeon).", "r²SCAN single point with band energies, 2 runs (25 atoms, 4×4×4 k-mesh): 7 s (bands at 5 k-points) and 12 s (bands at 20 k-points) on 4 vCPUs (AMD EPYC).", "r²SCAN+SOC single point with band energies (25 atoms, 3×3×3 k-mesh, bands at 9 k-points): 32 s on 16 vCPUs (Intel Xeon).", "Together these used 21 vCPU-minutes."]}}